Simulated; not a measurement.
{"film": "amorphous SrTiO₃", "guest": "Cd", "charge": "+2", "method": "Plane-wave PAW DFT in our DFT code, at Γ, in fixed periodic cells with one added atom of the guest. Many starts were proposed by a learned potential, and r²SCAN found every structure here, with a cutoff of 330 eV, coarse grids and a held total spin. Energies are single points at those structures, with a free spin and the program's search for lower electronic states, in r²SCAN, r²SCAN+rVV10 and PBEsol at 570 eV, and in HSE06 and DD-PBE0 at 510 eV. (The cutoffs are smooth, and the program's warnings quote their upper ends, 10% higher.) Another method may prefer another site, spin or path than r²SCAN's. DD-PBE0 is PBE0 with 1/ε∞ of exact exchange, here 0.26. A full shell with a wide gap was tested for a magnetic state only in r²SCAN. There is no spin–orbit coupling, and no thermal or zero-point term. A cell's highest filled and lowest empty Kohn–Sham levels are given where they lie at the guest, shifted for its images, which can put them outside the gap.", "cells": "The film is modelled by 6 periodic cells, with no surface, which were chosen from 8 for a low energy and a wide gap. First the learned potential PET-MAD-S 1.6 quenched them from the melt at a median rate of about 60 K/ps, with springs to keep hot anions from pairing. r²SCAN, in an earlier build of our DFT code, then aged each by keeping whichever of over 100 local disturbances lowered it, and r²SCAN+rVV10 relaxed it to zero stress. This record uses 2 of them.", "check_against_measurements": "This film and charge haven't been checked. In the method's main check, which it missed, singly charged ions' barriers in SiO₂ and As₂Se₃ were about a quarter too low. Six looser comparisons were from 56% too low to 31% too high, and four disputed or doubtful measurements were missed by factors of 2 to 9.", "known_errors": "Cells' barriers scatter by a median 21% of their mean. A missed chain leaves a barrier too high, and a missed site too low. Searched twice as hard from another seed, 11 barriers under 2.8 eV moved by a mean of 7% (37% at worst). Higher ones are usually too high: 11 moved by a mean of 12% (39% at worst), mostly downwards. The RPA, at r²SCAN's structures, differed from 113 full shells' barriers by a mean of 4%, and VASP's r²SCAN from 14 barriers by 1%. In cells four times as large, 9 barriers at charge +1 moved by a mean of 1.4%, and 3 other saddles weren't found again. Real films have rarer and deeper traps, and other defects, than a few small cells do.", "film_alone": {"atoms_in_a_cell": {"O": 63, "Sr": 21, "Ti": 21}, "density_g_per_cm3": 4.22, "r²SCAN_permittivity_at_Γ_as_a_median_of_three_cells": {"static": 15.32, "optical": 3.8}, "gap_at_Γ_eV": {"r²SCAN": 3.57, "r²SCAN+rVV10": 3.56, "PBEsol": 3.17, "HSE06": 4.8, "DD-PBE0": 5.67}}, "definitions": "A cell's barrier is the highest top on the lowest chain of hops found that takes the guest from its lowest site to a site at least 10 Å away, and counts from the lowest site. The search, in r²SCAN, pulled the guest from the low sites in many directions, ran elastic bands between some of them, converged the saddles that mattered, and relaxed to both sides of each. The other methods were run only at the first site and r²SCAN's one or two highest tops, so they can miss their own highest. It's that atom's own barrier, with no field and no other defect. The charge is the whole cell's, and the barrier has no correction for its images. The film's strain energy is that of its atoms as they stand, with the guest taken away, over the untouched film. Its lasting change compares the last site with the first, each emptied and relaxed. Two of the film's atoms count as bonded up to 0.33 Å over their covalent radii's sum, unless both are Si, Ge, B or P and they share two or more N, O or C neighbours. A bond is listed as broken or made only if their distance also changes by over 0.5 Å, and a metal's contacts with metals, Si or Ge aren't listed.", "this_charge's_mean_energy_over_the_stablest_at_mid-gap_eV": {"r²SCAN": 0.0, "HSE06": 0.0}, "mean_barrier_eV": {"r²SCAN": 2.28, "r²SCAN+rVV10": 2.29, "PBEsol": 1.95, "HSE06": 2.19, "DD-PBE0": 2.2}, "methods_spread_percent_of_r²SCAN's": 15, "methods_agree_on_the_cells'_order": true, "rates": {"about": "log₁₀ of the rate a second of such a move, from each method's mean barrier, with an assumed prefactor of 10¹³ a second, no field, and the film and the charge unchanged. An error of 0.2 eV is 1.5 powers of ten at 400 °C.", "100 °C": {"r²SCAN": -17.8, "r²SCAN+rVV10": -17.9, "PBEsol": -13.3, "HSE06": -16.6, "DD-PBE0": -16.7, "r²SCAN's_slowest_and_fastest_cells": [-24.4, -11.1]}, "400 °C": {"r²SCAN": -4.1, "r²SCAN+rVV10": -4.1, "PBEsol": -1.6, "HSE06": -3.4, "DD-PBE0": -3.5, "r²SCAN's_slowest_and_fastest_cells": [-7.7, -0.4]}}, "by_cell": {"cell 1": {"search": "10 paths that a learned potential proposed, 379 pulls and 15 bands met 153 sites and 60 converged saddles, in 20,749 force calls, of which the last 4,090 gained little or nothing. It had gone on from a lower site that was found after it first ended.", "barrier_eV": {"r²SCAN": 2.77, "r²SCAN+rVV10": 2.77, "PBEsol": 2.38, "HSE06": 2.72, "DD-PBE0": 2.73}, "r²SCAN": {"lowest_site": {"film's_bonds_changed": {"broken": {"Sr–O": 11, "Ti–O": 1}, "made": {"Sr–O": 7, "Ti–O": 1}}, "neighbours_Å": "O 2.18, O 2.23, O 2.24, O 2.32, O 2.55", "guest's_Bader_charge_e": 1.25, "cell's_moment_μB": 0, "film's_strain_energy_eV": 2.21, "atoms_within_3.6_Å_of_the_guest_xyz": "O 1.67 -1.24 0.64; O -0.36 0.47 2.15; O -2.08 0.19 -0.82; O 1.35 0.55 -1.81; O -0.54 -1.70 -1.83; Ti 1.06 -0.94 -2.82; Ti -1.81 -0.31 -2.61; Sr -1.87 -2.71 0.00; Ti 1.79 -2.97 0.03; Ti -0.93 -0.85 3.35"}, "highest_top": {"distance_from_the_lowest_site_Å": 9.7, "film's_bonds_changed_since_then": {"broken": {"Sr–O": 10, "Ti–O": 1}, "made": {"Sr–O": 9, "Ti–O": 1}}, "neighbours_Å": "O 2.10, O 2.23, O 2.38, O 2.51", "guest's_Bader_charge_e": 1.26, "cell's_moment_μB": 0, "film's_strain_energy_eV": 3.51, "atoms_within_3.6_Å_of_the_guest_xyz": "O -0.08 -1.82 -1.06; O -1.49 1.18 1.17; O 1.57 1.41 1.11; O 1.42 1.10 -1.75; O -0.04 -1.50 2.27; O -1.02 1.12 -2.29; Ti -0.01 2.33 1.74; Ti 2.68 1.18 -0.46; Sr -1.60 -2.47 0.62; O -0.23 3.15 -0.27; Sr 0.35 -0.73 -3.12; Ti 0.08 2.67 -1.98; O -3.11 -0.64 -1.57"}, "hops": [{"top_eV": 2.39, "neighbours_at_the_top_Å": "O 2.05, O 2.07, O 2.37, O 2.48, Sr 3.08", "next_site_eV": 1.41, "neighbours_there_Å": "O 2.10, O 2.17, O 2.25, O 2.36, O 2.57, Sr 2.97", "guest_moves_Å": 7.9, "film's_largest_move_Å": 1.8, "lesser_sites_passed": 5}, {"top_eV": 1.75, "top_is": "the highest point of a pull or a band, as no saddle converged", "neighbours_at_the_top_Å": "O 2.11, O 2.12, O 2.19, O 2.42, Sr 3.07", "next_site_eV": 1.32, "neighbours_there_Å": "O 2.11, O 2.19, O 2.23, O 2.44, O 2.45, Sr 3.03", "guest_moves_Å": 0.2, "film's_largest_move_Å": 1.3, "lesser_sites_passed": 2}, {"top_eV": 2.07, "neighbours_at_the_top_Å": "O 2.05, O 2.17, O 2.32, O 2.32, O 2.33, Sr 2.93", "next_site_eV": 1.6, "neighbours_there_Å": "O 2.13, O 2.22, O 2.23, O 2.25, O 2.43, O 2.51", "guest_moves_Å": 1.0, "film's_largest_move_Å": 1.7}, {"top_eV": 2.25, "neighbours_at_the_top_Å": "O 2.08, O 2.13, O 2.15, O 2.39", "next_site_eV": 1.23, "neighbours_there_Å": "O 2.16, O 2.18, O 2.20, O 2.26, O 2.35, Sr 3.26", "guest_moves_Å": 2.8, "film's_largest_move_Å": 1.4, "lesser_sites_passed": 1}, {"top_eV": 2.77, "neighbours_at_the_top_Å": "O 2.10, O 2.23, O 2.38, O 2.51", "next_site_eV": 0.56, "neighbours_there_Å": "O 2.11, O 2.19, O 2.24, O 2.39", "guest_moves_Å": 2.9, "film's_largest_move_Å": 4.9, "lesser_sites_passed": 3}, {"top_eV": 2.14, "neighbours_at_the_top_Å": "O 2.12, O 2.22, O 2.29, O 2.45, O 2.46", "next_site_eV": 2.08, "neighbours_there_Å": "O 2.10, O 2.21, O 2.28, O 2.43, O 2.52", "guest_moves_Å": 1.0, "film's_largest_move_Å": 2.0}], "film's_bonds_changed_at_the_end": {"broken": {"Sr–O": 14, "Ti–O": 2}, "made": {"Sr–O": 16, "Ti–O": 2}}, "lasting_change_in_the_film_eV": 2.16}}, "cell 2": {"search": "212 pulls and 17 bands met 71 sites and 10 converged saddles, in 6,512 force calls, of which the last 3,720 gained little or nothing.", "barrier_eV": {"r²SCAN": 1.79, "r²SCAN+rVV10": 1.8, "PBEsol": 1.51, "HSE06": 1.67, "DD-PBE0": 1.68}, "r²SCAN": {"lowest_site": {"film's_bonds_changed": "none", "neighbours_Å": "O 2.15, O 2.22, O 2.22, O 2.25, O 2.46", "guest's_Bader_charge_e": 1.25, "cell's_moment_μB": 0, "film's_strain_energy_eV": 1.95, "atoms_within_3.6_Å_of_the_guest_xyz": "O 0.41 1.86 -1.01; O -0.01 0.69 2.11; O 1.31 -1.43 1.07; O -0.92 -1.11 -1.72; O -2.37 -0.08 0.66; Ti 1.64 -0.16 2.46; Ti -2.75 -0.62 -1.24; Ti -1.83 -0.12 2.60; O 2.01 -1.50 -2.04; Sr 0.60 0.57 -3.13; Sr 0.12 -3.21 -0.61; O -2.79 0.97 -1.89; Sr -1.93 2.91 -0.62"}, "highest_top": {"distance_from_the_lowest_site_Å": 4.0, "film's_bonds_changed_since_then": {"broken": {"Sr–O": 3, "Ti–O": 1}, "made": {"Sr–O": 1}}, "neighbours_Å": "O 2.03, O 2.10, O 2.21, O 2.66, Sr 2.91, Sr 3.02", "guest's_Bader_charge_e": 1.21, "cell's_moment_μB": 0, "film's_strain_energy_eV": 2.62, "atoms_within_3.6_Å_of_the_guest_xyz": "O -0.40 1.31 -1.50; O -0.33 -0.91 1.86; O 0.95 -1.88 -0.69; O -2.00 -1.72 -0.29; Sr -2.48 0.27 1.49; Ti -0.58 -2.88 -0.21; O 2.19 1.98 -0.52; Sr 2.39 -0.02 -1.83; O -1.73 2.61 0.71; Ti -1.75 2.65 -1.14; Ti 0.27 -0.10 3.41; O 2.03 -0.02 2.80"}, "hops": [{"top_eV": 1.79, "neighbours_at_the_top_Å": "O 2.03, O 2.10, O 2.21, O 2.66, Sr 2.91, Sr 3.02", "next_site_eV": 1.35, "neighbours_there_Å": "O 2.14, O 2.16, O 2.19, O 2.33, Sr 2.93", "guest_moves_Å": 4.8, "film's_largest_move_Å": 0.8, "lesser_sites_passed": 2}, {"top_eV": 1.69, "neighbours_at_the_top_Å": "O 2.09, O 2.12, O 2.24, Sr 2.91", "next_site_eV": 0.09, "neighbours_there_Å": "O 2.15, O 2.19, O 2.20, O 2.27, O 2.32", "guest_moves_Å": 6.2, "film's_largest_move_Å": 0.8, "lesser_sites_passed": 4}], "film's_bonds_changed_at_the_end": {"broken": {"Sr–O": 1, "Ti–O": 1}, "made": {"Sr–O": 1}}, "lasting_change_in_the_film_eV": 0.0}}}, "doubts": ["Some of these results are doubtful; see the notes after them."], "notes_on_the_results": {"doubts": ["In cell 1 the guest leaves the film damaged, so a lower way probably exists, which may be a collective one."]}, "run_times": ["further relaxations at one charge, in r²SCAN at the searches' cutoff, in our DFT code, 2 runs (106 atoms): 63 to 87 s each on one H100.", "a stretch of the search for hops, in r²SCAN at the searches' cutoff, in our DFT code, 5 runs (106 atoms): 331 to 968 s each on one H100.", "searches for saddles and their ends with a learned potential, and not DFT, 4 runs (106 atoms): 451 to 562 s each on one shared H100.", "saddles from proposed paths, in r²SCAN at the searches' cutoff, in our DFT code, 2 runs (106 atoms): 85 to 87 s each on one H100.", "bands that could complete a lower chain, in r²SCAN at the searches' cutoff, in our DFT code, 3 runs (106 atoms): 15 to 34 s each on one H100.", "relaxations of the film with the guest taken out, in r²SCAN at the searches' cutoff, in our DFT code, 3 runs (105 atoms): 273 to 386 s each on 4 vCPUs (AMD EPYC 9755).", "single points in r²SCAN, with the search for lower states, in our DFT code, 7 runs (105 to 106 atoms): 202 to 655 s each on 8 vCPUs (AMD EPYC 9755).", "single points in r²SCAN, then r²SCAN+rVV10, then PBEsol, with the search for lower states, in our DFT code, 5 runs (106 atoms): 180 to 277 s each on 8 vCPUs (AMD EPYC 9755).", "single points in HSE06, then DD-PBE0, with the search for lower states, in our DFT code, 5 runs (106 atoms): 17 to 22 s each on one H100."]}